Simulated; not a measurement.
{"formula": "LiCr2TaO6", "space_group": "R3", "property": "effective masses", "method": {"name": "r²SCAN+U without spin–orbit coupling or phonons, as the bare bands' conductivity masses, averaged over each edge's carriers at 300 K", "program": "The DFT code and BoltzTraP2 26.3.1"}, "notes": ["A carrier's mass is the harmonic mean over directions.", "The distance to the next band is the least at one k-point, among the states within 0.1 eV of the edge.", "Spin–orbit coupling on its heavy atoms can change the masses markedly.", "The moments are held in their order, which a real crystal may have lost at 300 K. Another order, even of nearly the same energy, can halve or double a heavy mass.", "These masses can depend strongly on the U, and with the same U two codes differed by a quarter in one of our tests. Real carriers in such a crystal may hop as small polarons, which are left out.", "The remaining notes are on the crystal's structure and ground state.", "In our tests on oxides, the gap in r²SCAN with a U missed measured ones by 0.5 eV on average, and was about as often too wide as too narrow.", "r²SCAN+U can choose the wrong magnetic order, or give one to a crystal that really has none."], "caution": "Some of these results are doubtful; see the notes after them.", "structure": {"cell": {"a": 5.07, "c": 13.797}, "sites": [["Li", "3a", 0, 0, 0], ["Cr", "3a", 0, 0, 0.2171], ["Cr", "3a", 0, 0, 0.7152], ["Ta", "3a", 0, 0, 0.5148], ["O", "9b", 0.0201, 0.3458, 0.792], ["O", "9b", 0.0538, 0.6925, 0.2859]], "relaxed_in": "r²SCAN+U (U = 1 eV on Cr)", "starting_structure": "a calculated one from the Alexandria database"}, "values": {"electron_mass_mₑ": 3.2, "electron_masses_by_direction_mₑ": {"in the ab plane": 3.3, "along c": 3.1}, "electron_density_of_states_mass_mₑ": 6.1, "effective_density_of_conduction_states_at_300_K_per_cm3": 3.8e+20, "distance_to_the_next_conduction_band_of_its_spin_eV": 0.14, "hole_mass_mₑ": 18, "hole_masses_by_direction_mₑ": {"in the ab plane": 15, "along c": 30}, "hole_density_of_states_mass_mₑ": 25, "effective_density_of_valence_states_at_300_K_per_cm3": 3.1e+21, "distance_to_the_next_valence_band_of_its_spin_eV": 0.0}, "ground_state": {"method": "r²SCAN+U", "program": "dft", "energy_above_hull_meV_per_atom": 68, "magnetic_order": "antiferromagnetic", "kind_of_order_is_decided_in_this_method": false}, "notes_on_the_results": {"notes": ["The magnetic cell is twice as large as the crystal's primitive cell. That folds the bands, so the next band can be the same one, brought from another wavevector.", "The remaining notes are on the crystal's structure and ground state.", "The magnetic order is undecided, since the lowest states are too close to rank with confidence.", "The gap depends on the order: in r²SCAN+U and on the same k-points, another state, with a net moment of 6.0 μB per formula unit, has a gap that is 0.32 eV narrower."], "on_the_method": {"known_error": "We have no test on magnets or on bands as narrow as its electrons' and holes', whose masses depend strongly on the functional and the U, and whose real carriers often hop as small polarons."}}, "run_times": {"this_property": ["r²SCAN+U single point with band energies, 6 runs (20 atoms, 256 k-points, spin-polarised): from 16 s (bands at 7 k-points) to 2.3 min (bands at 320 k-points) on 16 vCPUs, summing to 4.8 min.", "BoltzTraP2, band interpolation and Boltzmann transport (20 atoms, 18 bands, 311 irreducible k-points): 9 s on 4 vCPUs (AMD EPYC).", "Together these used 77 vCPU-minutes."]}}